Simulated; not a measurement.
{"series": "dissociative adsorption, as the crystal changes (reaction: GeH₃SiH₃(g) → GeH₃* + SiH₃*; face: (111)-2×2 with adatoms; cover of the other sites: none; site: an adatom and the nearest rest atom)", "what_changes": "the crystal", "about": "These values are gathered from the members' own records, and the series may have further members that aren't given here. A pair of members is compared in the methods that have both. The methods disagree on it if two put it in opposite orders, each by more than any stated margin, and it's otherwise too close to tell if one is within that margin. Signs are counted likewise. A percentage is null where the mean size is within the margin. Agreement between methods doesn't show that they're right.", "quantities": [{"quantity": "the barrier from the lowest earlier minimum on the surface to the saddle, in eV", "methods_and_checks": ["Plane-wave PAW DFT on slabs in the DFT code, with no zero-point terms. A learned potential proposed the structures, r²SCAN+rVV10 converged them, and any other method is a single point on those. This sort of step missed our check against measurements. Against 3 measured activation energies of hydrides' and HCl's sticking on Si(001) and Ge(001), with zero-point terms added and the lowest of our mechanisms for each, r²SCAN+rVV10 was off by 0.33 eV on average (98% of their mean size), and too low in each. On the same structures the error was 0.26 eV (77%) in HSE06-D3(BJ), 0.21 eV (62%) in rev-vdW-DF2, 0.19 eV (57%) in RPBE. An apparent activation energy of sticking is only a rough measure of the saddle's energy from the gas. RPBE has no dispersion term, so can put a state that dispersion binds, as it does a large adsorbed molecule, far too high. The methods' agreement is therefore also counted without it."], "members": [{"member": "Ge, at an adatom and the nearest rest atom (bare Ge and bare Ge)", "note": "Its own record lists a doubt.", "r²SCAN+rVV10": 0.72, "HSE06-D3(BJ)": 0.79, "rev-vdW-DF2": 0.81, "RPBE": 0.8}, {"member": "Si, at an adatom and the nearest rest atom (bare Si and bare Si)", "r²SCAN+rVV10": 0.44, "HSE06-D3(BJ)": 0.45, "rev-vdW-DF2": 0.47, "RPBE": 0.48}], "agreement": {"margin": 0.03, "all methods but RPBE": {"on_each_member's_sign": {"agree": 2, "disagree": 0}, "on_each_pair's_order": {"agree": 1, "disagree": 0}}, "all methods": {"on_each_member's_sign": {"agree": 2, "disagree": 0}, "on_each_pair's_order": {"agree": 1, "disagree": 0}}, "HSE06-D3(BJ) against r²SCAN+rVV10": {"on_each_member's_sign": {"agree": 2, "disagree": 0}, "on_each_pair's_order": {"agree": 1, "disagree": 0}, "mean_difference": 0.04, "mean_absolute_difference_as_percent_of_the_mean_size": 6.9, "mean_absolute_difference_in_changes_between_members_as_percent_of_their_mean_size": 21.4}, "rev-vdW-DF2 against r²SCAN+rVV10": {"on_each_member's_sign": {"agree": 2, "disagree": 0}, "on_each_pair's_order": {"agree": 1, "disagree": 0}, "mean_difference": 0.06, "mean_absolute_difference_as_percent_of_the_mean_size": 10.3, "mean_absolute_difference_in_changes_between_members_as_percent_of_their_mean_size": 21.4}, "RPBE against r²SCAN+rVV10": {"on_each_member's_sign": {"agree": 2, "disagree": 0}, "on_each_pair's_order": {"agree": 1, "disagree": 0}, "mean_difference": 0.06, "mean_absolute_difference_as_percent_of_the_mean_size": 10.3, "mean_absolute_difference_in_changes_between_members_as_percent_of_their_mean_size": 14.3}}}, {"quantity": "the largest rise on the whole way from the reactants to the products, any desorption included, in eV", "methods_and_checks": ["Plane-wave PAW DFT on slabs in the DFT code, with no zero-point terms. A learned potential proposed the structures, r²SCAN+rVV10 converged them, and any other method is a single point on those. This sort of step missed our check against measurements. Against 3 measured activation energies of hydrides' and HCl's sticking on Si(001) and Ge(001), with zero-point terms added and the lowest of our mechanisms for each, r²SCAN+rVV10 was off by 0.33 eV on average (98% of their mean size), and too low in each. On the same structures the error was 0.26 eV (77%) in HSE06-D3(BJ), 0.21 eV (62%) in rev-vdW-DF2, 0.19 eV (57%) in RPBE. An apparent activation energy of sticking is only a rough measure of the saddle's energy from the gas. RPBE has no dispersion term, so can put a state that dispersion binds, as it does a large adsorbed molecule, far too high. The methods' agreement is therefore also counted without it."], "members": [{"member": "Ge, at an adatom and the nearest rest atom (bare Ge and bare Ge)", "note": "Its own record lists a doubt.", "r²SCAN+rVV10": 0.72, "HSE06-D3(BJ)": 0.79, "rev-vdW-DF2": 0.81, "RPBE": 1.03}, {"member": "Si, at an adatom and the nearest rest atom (bare Si and bare Si)", "r²SCAN+rVV10": 0.44, "HSE06-D3(BJ)": 0.45, "rev-vdW-DF2": 0.47, "RPBE": 0.66}], "agreement": {"margin": 0.03, "all methods but RPBE": {"on_each_member's_sign": {"agree": 2, "disagree": 0}, "on_each_pair's_order": {"agree": 1, "disagree": 0}}, "all methods": {"on_each_member's_sign": {"agree": 2, "disagree": 0}, "on_each_pair's_order": {"agree": 1, "disagree": 0}}, "HSE06-D3(BJ) against r²SCAN+rVV10": {"on_each_member's_sign": {"agree": 2, "disagree": 0}, "on_each_pair's_order": {"agree": 1, "disagree": 0}, "mean_difference": 0.04, "mean_absolute_difference_as_percent_of_the_mean_size": 6.9, "mean_absolute_difference_in_changes_between_members_as_percent_of_their_mean_size": 21.4}, "rev-vdW-DF2 against r²SCAN+rVV10": {"on_each_member's_sign": {"agree": 2, "disagree": 0}, "on_each_pair's_order": {"agree": 1, "disagree": 0}, "mean_difference": 0.06, "mean_absolute_difference_as_percent_of_the_mean_size": 10.3, "mean_absolute_difference_in_changes_between_members_as_percent_of_their_mean_size": 21.4}, "RPBE against r²SCAN+rVV10": {"on_each_member's_sign": {"agree": 2, "disagree": 0}, "on_each_pair's_order": {"agree": 1, "disagree": 0}, "mean_difference": 0.265, "mean_absolute_difference_as_percent_of_the_mean_size": 45.7, "mean_absolute_difference_in_changes_between_members_as_percent_of_their_mean_size": 32.1}}}, {"quantity": "the saddle's energy from the gas, in eV", "methods_and_checks": ["Plane-wave PAW DFT on slabs in the DFT code, with no zero-point terms. A learned potential proposed the structures, r²SCAN+rVV10 converged them, and any other method is a single point on those. This sort of step missed our check against measurements. Against 3 measured activation energies of hydrides' and HCl's sticking on Si(001) and Ge(001), with zero-point terms added and the lowest of our mechanisms for each, r²SCAN+rVV10 was off by 0.33 eV on average (98% of their mean size), and too low in each. On the same structures the error was 0.26 eV (77%) in HSE06-D3(BJ), 0.21 eV (62%) in rev-vdW-DF2, 0.19 eV (57%) in RPBE. An apparent activation energy of sticking is only a rough measure of the saddle's energy from the gas. RPBE has no dispersion term, so can put a state that dispersion binds, as it does a large adsorbed molecule, far too high. The methods' agreement is therefore also counted without it."], "members": [{"member": "Ge, at an adatom and the nearest rest atom (bare Ge and bare Ge)", "note": "Its own record lists a doubt.", "r²SCAN+rVV10": 0.36, "HSE06-D3(BJ)": 0.23, "rev-vdW-DF2": 0.45, "RPBE": 1.03}, {"member": "Si, at an adatom and the nearest rest atom (bare Si and bare Si)", "r²SCAN+rVV10": 0.07, "HSE06-D3(BJ)": -0.1, "rev-vdW-DF2": 0.07, "RPBE": 0.66}], "agreement": {"margin": 0.03, "all methods but RPBE": {"on_each_member's_sign": {"agree": 1, "disagree": 1}, "on_each_pair's_order": {"agree": 1, "disagree": 0}}, "all methods": {"on_each_member's_sign": {"agree": 1, "disagree": 1}, "on_each_pair's_order": {"agree": 1, "disagree": 0}}, "HSE06-D3(BJ) against r²SCAN+rVV10": {"on_each_member's_sign": {"agree": 1, "disagree": 1}, "on_each_pair's_order": {"agree": 1, "disagree": 0}, "mean_difference": -0.15, "mean_absolute_difference_as_percent_of_the_mean_size": 69.8, "mean_absolute_difference_in_changes_between_members_as_percent_of_their_mean_size": 13.8}, "rev-vdW-DF2 against r²SCAN+rVV10": {"on_each_member's_sign": {"agree": 2, "disagree": 0}, "on_each_pair's_order": {"agree": 1, "disagree": 0}, "mean_difference": 0.045, "mean_absolute_difference_as_percent_of_the_mean_size": 20.9, "mean_absolute_difference_in_changes_between_members_as_percent_of_their_mean_size": 31.0}, "RPBE against r²SCAN+rVV10": {"on_each_member's_sign": {"agree": 2, "disagree": 0}, "on_each_pair's_order": {"agree": 1, "disagree": 0}, "mean_difference": 0.63, "mean_absolute_difference_as_percent_of_the_mean_size": 293.0, "mean_absolute_difference_in_changes_between_members_as_percent_of_their_mean_size": 27.6}}}, {"quantity": "the adsorption energy, in eV", "methods_and_checks": ["Plane-wave PAW DFT on slabs in the DFT code, with no zero-point terms. A learned potential proposed the structures, r²SCAN+rVV10 converged them, and any other method is a single point on those. This sort of step missed our check against measurements. Against 3 measured activation energies of hydrides' and HCl's sticking on Si(001) and Ge(001), with zero-point terms added and the lowest of our mechanisms for each, r²SCAN+rVV10 was off by 0.33 eV on average (98% of their mean size), and too low in each. On the same structures the error was 0.26 eV (77%) in HSE06-D3(BJ), 0.21 eV (62%) in rev-vdW-DF2, 0.19 eV (57%) in RPBE. An apparent activation energy of sticking is only a rough measure of the saddle's energy from the gas. RPBE has no dispersion term, so can put a state that dispersion binds, as it does a large adsorbed molecule, far too high. The methods' agreement is therefore also counted without it."], "members": [{"member": "Ge, at an adatom and the nearest rest atom (bare Ge and bare Ge)", "note": "Its own record lists a doubt.", "r²SCAN+rVV10": -0.37, "HSE06-D3(BJ)": -0.56, "rev-vdW-DF2": -0.35, "RPBE": 0.22}, {"member": "Si, at an adatom and the nearest rest atom (bare Si and bare Si)", "r²SCAN+rVV10": -0.37, "HSE06-D3(BJ)": -0.56, "rev-vdW-DF2": -0.4, "RPBE": 0.19}], "agreement": {"margin": 0.03, "all methods but RPBE": {"on_each_member's_sign": {"agree": 2, "disagree": 0}, "on_each_pair's_order": {"agree": 0, "disagree": 0, "too_close_to_tell": 1}}, "all methods": {"on_each_member's_sign": {"agree": 0, "disagree": 2}, "on_each_pair's_order": {"agree": 0, "disagree": 0, "too_close_to_tell": 1}}, "HSE06-D3(BJ) against r²SCAN+rVV10": {"on_each_member's_sign": {"agree": 2, "disagree": 0}, "on_each_pair's_order": {"agree": 0, "disagree": 0, "too_close_to_tell": 1}, "mean_difference": -0.19, "mean_absolute_difference_as_percent_of_the_mean_size": 51.4, "mean_absolute_difference_in_changes_between_members_as_percent_of_their_mean_size": null}, "rev-vdW-DF2 against r²SCAN+rVV10": {"on_each_member's_sign": {"agree": 2, "disagree": 0}, "on_each_pair's_order": {"agree": 0, "disagree": 0, "too_close_to_tell": 1}, "mean_difference": -0.005, "mean_absolute_difference_as_percent_of_the_mean_size": 6.8, "mean_absolute_difference_in_changes_between_members_as_percent_of_their_mean_size": null}, "RPBE against r²SCAN+rVV10": {"on_each_member's_sign": {"agree": 0, "disagree": 2}, "on_each_pair's_order": {"agree": 0, "disagree": 0, "too_close_to_tell": 1}, "mean_difference": 0.575, "mean_absolute_difference_as_percent_of_the_mean_size": 155.4, "mean_absolute_difference_in_changes_between_members_as_percent_of_their_mean_size": null}}}, {"quantity": "the reaction energy, in eV", "methods_and_checks": ["Plane-wave PAW DFT on slabs in the DFT code, with no zero-point terms. A learned potential proposed the structures, r²SCAN+rVV10 converged them, and any other method is a single point on those. This sort of step missed our check against measurements. Against 3 measured activation energies of hydrides' and HCl's sticking on Si(001) and Ge(001), with zero-point terms added and the lowest of our mechanisms for each, r²SCAN+rVV10 was off by 0.33 eV on average (98% of their mean size), and too low in each. On the same structures the error was 0.26 eV (77%) in HSE06-D3(BJ), 0.21 eV (62%) in rev-vdW-DF2, 0.19 eV (57%) in RPBE. An apparent activation energy of sticking is only a rough measure of the saddle's energy from the gas. RPBE has no dispersion term, so can put a state that dispersion binds, as it does a large adsorbed molecule, far too high. The methods' agreement is therefore also counted without it."], "members": [{"member": "Ge, at an adatom and the nearest rest atom (bare Ge and bare Ge)", "note": "Its own record lists a doubt.", "r²SCAN+rVV10": -1.33, "HSE06-D3(BJ)": -1.58, "rev-vdW-DF2": -1.01, "RPBE": -0.58}, {"member": "Si, at an adatom and the nearest rest atom (bare Si and bare Si)", "r²SCAN+rVV10": -2.17, "HSE06-D3(BJ)": -2.46, "rev-vdW-DF2": -1.98, "RPBE": -1.49}], "agreement": {"margin": 0.03, "all methods but RPBE": {"on_each_member's_sign": {"agree": 2, "disagree": 0}, "on_each_pair's_order": {"agree": 1, "disagree": 0}}, "all methods": {"on_each_member's_sign": {"agree": 2, "disagree": 0}, "on_each_pair's_order": {"agree": 1, "disagree": 0}}, "HSE06-D3(BJ) against r²SCAN+rVV10": {"on_each_member's_sign": {"agree": 2, "disagree": 0}, "on_each_pair's_order": {"agree": 1, "disagree": 0}, "mean_difference": -0.27, "mean_absolute_difference_as_percent_of_the_mean_size": 15.4, "mean_absolute_difference_in_changes_between_members_as_percent_of_their_mean_size": 4.8}, "rev-vdW-DF2 against r²SCAN+rVV10": {"on_each_member's_sign": {"agree": 2, "disagree": 0}, "on_each_pair's_order": {"agree": 1, "disagree": 0}, "mean_difference": 0.255, "mean_absolute_difference_as_percent_of_the_mean_size": 14.6, "mean_absolute_difference_in_changes_between_members_as_percent_of_their_mean_size": 15.5}, "RPBE against r²SCAN+rVV10": {"on_each_member's_sign": {"agree": 2, "disagree": 0}, "on_each_pair's_order": {"agree": 1, "disagree": 0}, "mean_difference": 0.715, "mean_absolute_difference_as_percent_of_the_mean_size": 40.9, "mean_absolute_difference_in_changes_between_members_as_percent_of_their_mean_size": 8.3}}}]}